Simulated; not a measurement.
{"formula": "LiSrGdTe3", "space_group": "Cmcm", "property": "relaxed structure and formation energy", "method": {"name": "r²SCAN+rVV10", "program": "dft"}, "notes": ["A learned potential took the relaxation's first steps, and DFT finished it. No distortion of lower symmetry was looked for, except any that an order of spins or orbitals brings, so the crystal may be unstable against one.", "The values with spin–orbit coupling rest on a further run, with no atom moved and the spins started along c. All the others leave it out.", "The hull is built from a list of measured and predicted phases of these elements, in the same method. Most of those were relaxed by a learned potential and then loosely by DFT, which in a few left the potential's cell as it was.", "A label such as Te1 counts that element's sites, in the structure's order.", "Our list of phases has no other structure of this formula, so none was compared.", "Its gap is called direct or indirect in the zone of the magnetic cell, which is twice as large as the crystal's primitive cell and folds its bands.", "The gap in r²SCAN+rVV10 is typically 20 to 30% too narrow, by our tests.", "With spin–orbit coupling a gap in r²SCAN+rVV10 is usually too narrow, so it needn't be nearer the real one than the gap without.", "r²SCAN+rVV10 can choose the wrong magnetic order, or give one to a crystal that really has none."], "caution": "Some of these results are doubtful; see the notes after them.", "values": {"formation_energy_eV_per_atom": -1.658, "energy_above_hull_meV_per_atom": 23, "cohesive_energy_eV_per_atom": 4.22, "band_gap_eV": 1.3, "gap_is_direct": false, "least_direct_gap_eV": 1.5, "density_g_per_cm3": 5.69, "volume_Å3_per_atom": 30.85, "magnetic_order": "antiferromagnetic", "kind_of_order_is_decided_in_this_method": true, "net_moment_μB_per_formula_unit": 0.0, "formation_energy_with_spin_orbit_eV_per_atom": -1.651, "band_gap_with_spin_orbit_eV": 1.08, "dimensions_of_bonding": 3, "is_polar": false, "nearest_neighbours_Å": {"Li–Te": 2.72, "Gd–Te": 3.11, "Sr–Te": 3.33}, "neighbours": {"Li": "4 Te at 2.72 Å and 4 Gd at 3.64 Å [LiTe₄ tetrahedron, angles 103 to 111°]", "Sr": "8 Te (2 at 3.33, 4 at 3.44 and 2 at 3.96 Å) and 3 Li (2 at 3.92 and 1 at 4.03 Å)", "Gd": "6 Te at 3.11 Å and 4 Li at 3.64 Å [GdTe₆ octahedron]", "Te1": "2 Li at 2.72 Å (110° apart), 2 Gd at 3.11 Å and 2 Sr at 3.33 Å", "Te2": "1 Li at 2.72 Å, 2 Gd at 3.11 Å and 3 Sr (2 at 3.44 and 1 at 3.96 Å)"}, "lowest_mixture_of_other_formulas": [{"formula": "LiGdTe2", "space_group": "R-3m", "share_of_atoms": 0.667, "formation_energy_eV_per_atom": -1.502, "structure_is_by_analogy": true}, {"formula": "SrTe", "space_group": "Fm-3m", "share_of_atoms": 0.333, "formation_energy_eV_per_atom": -2.04, "structure_is_from": "the Materials Project"}], "energy_above_that_mixture_meV_per_atom": 23}, "structure": {"cell": {"a": 4.448, "b": 14.516, "c": 11.465}, "sites": [["Li", "4c", 0, 0.4765, 0.25], ["Sr", "4c", 0, 0.7542, 0.25], ["Gd", "4a", 0, 0, 0], ["Te", "4c", 0, 0.0838, 0.25], ["Te", "8f", 0, 0.3595, 0.0644]], "relaxed_in": "r²SCAN+rVV10", "before_relaxation": {"source": "a calculated one from the Open Quantum Materials Database", "space_group": "Cmcm", "cell": {"a": 4.457, "b": 14.611, "c": 11.508}, "sites": [["Li", "4c", 0, 0.4761, 0.25], ["Sr", "4c", 0, 0.7549, 0.25], ["Gd", "4a", 0, 0, 0], ["Te", "4c", 0, 0.0837, 0.25], ["Te", "8f", 0, 0.3595, 0.0638]]}}, "notes_on_the_results": {"notes": ["Through its 4 Te, Li shares edges with 3 Sr and 4 Gd, and corners with 2 Li (Li–Te–Li 110°) and 4 Sr. Through its 8 Te, Sr shares faces with 2 Sr, edges with 3 Li, 4 Sr and 6 Gd, and corners with 4 Li and 4 Gd. Through its 6 Te, Gd shares edges with 4 Li, 6 Sr and 2 Gd, and corners with 4 Sr and 2 Gd (Gd–Te–Gd 134°).", "The formation energy is relative to bcc Li, fcc Sr (ferromagnetic in r²SCAN+rVV10, unlike the real metal; the moments lower that metal by about 8 meV per Sr atom), ferromagnetic hcp Gd and trigonal Te.", "Its band edges weren't searched for again with spin–orbit coupling, so its gap with that may be too wide."], "on_the_method": {"known_error": "On compounds with a large volume per atom in our tests, it missed measured formation enthalpies by 0.06 eV per atom and volumes by 1.7% on average. Its competing phases and elements may have used any of our builds. Put on one zero, their energies agreed within 0.13 meV per atom in nine of ten, but about one magnetic run in fifty ended in another state."}}, "run_times": {"relaxation_and_ground_state": ["The learned potential PET-OMat, first guess at the structure, which DFT may not use (12 atoms): 9 s on 4 vCPUs (AMD EPYC).", "r²SCAN+rVV10 single point, 8 runs (spin-polarised): from 15 s (12 atoms, 30 k-points, light settings) to 49 s (24 atoms, 12 k-points, light settings) on 4 vCPUs (Intel Xeon), summing to 3.7 min.", "r²SCAN+rVV10 single point, 8 runs (spin-polarised): from 11 s (24 atoms, 12 k-points, light settings) to 39 s (24 atoms, 72 k-points) on 16 vCPUs (Intel Xeon), summing to 2.7 min.", "r²SCAN+rVV10 relaxation (12 atoms, 24 k-points, spin-polarised, 5 steps): 26 s on 16 vCPUs (Intel Xeon).", "r²SCAN+rVV10 single point with band energies, 4 runs (24 atoms, spin-polarised): from 25 s (8 k-points, bands at 12 k-points) to 2.6 min (72 k-points, bands at 68 k-points) on 16 vCPUs (Intel Xeon), summing to 5.4 min.", "r²SCAN+rVV10+SOC single point with band energies (24 atoms, 8 k-points, bands at 12 k-points): 68 s on 16 vCPUs (Intel Xeon).", "Together these used 2.8 vCPU-hours."]}}